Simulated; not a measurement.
{"what": "One O atom of 25 eV hits a rearranged form of amorphous SiO₂ with F, along the normal, as an ion from a plasma would", "aimed_at": "point 1 of an evenly scattered sequence", "series": "Other records change one of the energy, the projectile, the angle, the aim and the surface.", "method": "Born–Oppenheimer dynamics on r²SCAN forces from plane-wave PAW DFT in VASP, at a cutoff of 400 eV, with the PAW files O_GW_new, Si_GW, H_GW and F_GW_new, the Γ point, Gaussian smearing of 0.08 eV and no dipole correction. Our script moved the atoms by velocity Verlet, with a varying time step. The slab was relaxed in r²SCAN, to forces of 0.12 eV/Å, and starts at rest, with no thermal or zero-point motion. The O arrives as a neutral atom with 25 eV far from the surface, and stands for an ion that has been neutralised on its way in. It starts spin-polarised, and the total spin is free to change. A lower spin is tried as it nears an atom, and is taken once it's the lower state, with the difference going into the projectile's motion. The atoms at the slab's back are on weak springs, with friction and a mass of at least 16 daltons, so that they take up the shock as a deep solid would. Atoms over 6.8 Å to the side of the first contact have a weaker friction, which takes up what would have spread sideways, unless the projectile has touched them or they're off their sites. Spin-polarised states are tried as atoms come loose. They're also tried every 70 steps while a bond is broken. From 58 fs on, up to 32 more trials come every four steps while a recoil of B, C, N, O, S, Se, Mo or W that has been torn from its bonds has no moment, or has come back with a high spin (when a lower one is tried), and up to 20 of them every ten steps while a bond is broken and there's no spin. A torn recoil counts as loose. If a trial's state is lower, and the atom or group that gains the moment is loose, that gets the difference back as motion, having been pulled back by too high a state. Otherwise the difference is lost. Whatever comes clear of the slab is taken out of the cell, and its energy is corrected for the rest of its way by calculating it and the slab apart. The run ends 60 fs after the last atom had 1 eV or was on its way out, or at a limit of time or steps. It goes on for up to 510 fs after the hardest collision while a halogen, or a projectile heavier than He, is driven in and most of the energy is potential, since it may then rebound. If a bond has changed, an atom other than H is over 2 Å from its place, or the slab has gained or lost an atom, it's then relaxed with its back held, which is a sudden quench.", "surface": "The slab was cut from a glass that the learned potential PET-MAD-S 1.6 quenched from the melt, and that r²SCAN+rVV10 relaxed to zero stress. Its lower part is held, and the cut bonds there are capped with H or OH. That potential chose which silanols to condense, and annealed the top, and r²SCAN+rVV10 then chose among several forms. F took the place of every silanol's OH, and one Si bears two. This is one patch of 1.5 nm² of one glass, whose sites differ from each other and from other patches'. It has strained small rings, and hollows about 5 Å deep. Its highest filled level lies at its back. All that, and any count in its name, describes the surface as it was first made. A further search with nothing added, on learned potentials and then in DFT, found a rearranged form, which is the start here. Its energy against the first, in eV a cell, is -1.61 in r²SCAN+rVV10, -1.81 in RPBE and -1.60 in rev-vdW-DF2. Back bonds broken: 3 Si–O. New ones: 3 Si–O. A real surface needn't have this form. For this impact it was repeated sideways, to 2 times the area. The cell is Si₅₈O₁₀₈F₁₂H₁₂, over 290 Å², and 10.7 Å thick. Here only 38 atoms count as its back, and the rest are free.", "known_errors": "This is one trajectory, and no yield or mean. The first collision changes smoothly with the aim and the energy, but what leaves and what damage stays can change wholly with a shift of a few tenths of an Å, as a real surface's vibrations would bring. The surface is undamaged, where one under a plasma is soon disordered. The electrons stay in their ground state, so an ion's neutralisation energy and any heating of the electrons are left out. Along the part of its path that lies no more than 1 Å outside the slab, Lindhard and Scharff's formula puts the projectile's loss to them at 1.5 eV (6% of its energy), which is only a rough guide for so slow an atom, and ignores the slab's gap, which should lessen it. A real atom needs spin–orbit coupling to change its total spin, and so may well keep it through a collision in which this one loses it. The usual cells' sizes and frictions were tested with the learned potential NEP89 and a ZBL repulsion, on 780 impacts of Ar at 25 to 75 eV on 13 surfaces, against cells of about 800 to 1,500 atoms, which for the amorphous ones were wider but no deeper. The projectile's fate was the same in 97%, and the energy that it kept differed by a mean 0.4% of the impact's. Where either cell lost an atom off its top, both lost as many in about 70%. The counts of broken bonds differed by 28% of their mean. This sort of impact hasn't been checked against measurements.", "depths": "Depths count down from the host's top, which is the highest atom of its own elements in the slab at rest, outside any loose molecule, and are negative above that. Bonds are judged by distance.", "first_atoms_near_the_line_of_flight_in_r²SCAN": [{"atom": "F", "depth_Å": 1.39, "off_the_line_by_Å": 0.56, "bonded_to": "1 Si", "its_shortest_bond_Å": 1.57, "Bader_charge_e": -0.83}, {"atom": "Si", "depth_Å": 2.26, "off_the_line_by_Å": 0.92, "bonded_to": "3 O and 1 F", "its_shortest_bond_Å": 1.57, "Bader_charge_e": 3.24}, {"atom": "O", "depth_Å": 3.13, "off_the_line_by_Å": 1.32, "bonded_to": "2 Si", "its_shortest_bond_Å": 1.61, "Bader_charge_e": -1.6}, {"atom": "O", "depth_Å": 3.16, "off_the_line_by_Å": 1.89, "bonded_to": "2 Si", "its_shortest_bond_Å": 1.62, "Bader_charge_e": -1.62}], "the_hardest_collision": {"about": "The step with the greatest force on the projectile, before anything had left. Its potential energy counts from the slab at rest and the projectile far away, and is a single point in each method on r²SCAN's structures.", "fs": 13.0, "depth_Å": 0.65, "nearest_atom": "F", "distance_Å": 1.06, "r²SCAN_force_eV_per_Å": 45.4, "the_projectile's_kinetic_energy_eV": 12.51, "potential_energy_eV": {"r²SCAN": 9.38, "r²SCAN+rVV10": 9.31, "PBEsol": 8.36, "RPBE": 9.54}, "the_methods'_spread": "1.18 eV, which is 5% of the impact's energy"}, "afterwards": {"about": "The slab was relaxed in r²SCAN to forces of 0.05 eV/Å, which can leave a few tenths of an eV of strain. The lasting energy is that of this slab over the untouched slab's and the free projectile's. The other methods' are single points on r²SCAN's structures.", "lasting_energy_eV (negative is downhill)": {"r²SCAN": 2.85, "r²SCAN+rVV10": 2.77, "PBEsol": 1.69, "RPBE": 2.65}, "methods_on_its_sign": "they agree", "starting_places_with_no_like_atom_within_1_Å": "1 Si and 1 F", "the_projectile's_place": "-7.71 1.10 -1.16", "the_furthest_moves_of_over_1_Å": ["F from 0.36 -0.43 -1.39 to 0.65 -1.20 -2.98", "Si from 0.29 0.87 -2.26 to 0.08 1.65 -2.87"]}, "starting_structure": {"about": "36 atoms at and beneath the first contact, relaxed in r²SCAN. All places are in Cartesian Å, with x and y from the aim, and z from the host's top. The line of flight crosses x = y = 0 at z = 2.78.", "cell": [[11.864, 12.041, 0.0], [-12.232, 12.041, 0.0], [0.0, 0.0, 24.7]], "r²SCAN_gap_on_these_k-points_eV": 6.52, "atoms": ["F 4.53 1.48 0.84", "F 0.33 4.23 0.21", "O 2.47 2.71 0.00", "F -3.18 -2.47 0.00", "F 0.85 -3.90 -0.19", "Si 3.93 2.18 -0.43", "Si 1.18 3.33 -0.76", "O -1.56 -4.11 -1.17", "O 0.21 2.14 -1.27", "Si -2.95 -3.28 -1.33", "F 0.36 -0.43 -1.39", "Si 0.03 -4.22 -1.49", "O 3.81 1.10 -1.64", "O 1.75 4.20 -1.99", "Si 0.29 0.87 -2.26", "O -2.91 -2.21 -2.56", "O 0.44 -3.18 -2.65", "O -1.08 0.76 -3.13", "Si 3.25 0.81 -3.13", "O 1.63 0.96 -3.16", "O -3.22 2.38 -3.39", "O 3.68 -0.69 -3.55", "O 3.67 -3.30 -3.79", "O -2.25 -4.27 -3.90", "Si -2.48 -2.68 -4.05", "Si -1.85 1.82 -4.07", "O 3.90 1.86 -4.19", "Si 0.32 -2.80 -4.21", "O -0.73 2.95 -4.32", "O -1.07 -1.99 -4.44", "Si 3.19 -1.93 -4.48", "O 1.57 -1.85 -4.59", "Si -0.68 4.52 -4.67", "O 0.31 -4.16 -5.13", "O -2.38 1.22 -5.46", "O -0.77 0.17 -7.22"]}, "run_times": ["r²SCAN relaxation in VASP, 2 runs (190 atoms): 3,731 to 4,796 s each on 32 vCPUs (AMD EPYC, Intel Xeon).", "single points of a free atom or molecule in VASP, in several spin states (r²SCAN) (1 atoms): 85 s on 16 vCPUs (AMD EPYC).", "a leg of a r²SCAN trajectory in VASP, 11 runs (191 atoms): 7,208 to 32,036 s each on 32 vCPUs (AMD EPYC, Intel Xeon).", "r²SCAN relaxation in VASP, after an impact (191 atoms): 5,904 s on 32 vCPUs (AMD EPYC).", "single points in VASP (r²SCAN, r²SCAN+rVV10, PBEsol, RPBE), 3 runs (190 to 191 atoms): 486 to 1,447 s each on 32 vCPUs (AMD EPYC).", "single points of a free atom or molecule in VASP, in several spin states (r²SCAN, r²SCAN+rVV10, PBEsol, RPBE) (1 atoms): 234 s on 16 vCPUs (AMD EPYC).", "r²SCAN single point in VASP, with Bader's charges by critic2 (190 atoms): 680 s on 32 vCPUs (AMD EPYC)."]}